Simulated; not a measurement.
{"formula": "La3NiPt", "space_group": "C2/m", "property": "orbital make-up of the electronic states", "method": {"name": "r²SCAN, with Löwdin's projections of the states", "program": "our DFT code", "known_error": "In our tests on 61 crystals, our DFT code and VASP agreed within 0.05 eV on a centre and 1 point on a share nine times in ten, but another choice of orbitals often changes a share by 10 to 60% of itself, and typically moves a centre by 0.1 eV, or by 0.3 for an early metal's d and 0.7 for a metal's p."}, "notes": ["Our DFT code projects the states on free atoms' orbitals, made orthogonal by Löwdin's method, and our own script averages over energy, so counts and shares are approximate.", "A shell's centre is the mean energy of the middle 80% of its filled states, over all its element's atoms, and its marks are the means around their 10% and 90% points. Its count includes its share of the bonds, so a formally empty shell has one too.", "Energies are from the Fermi level, and states are counted down to −12 eV, or −17 for La 5d. A shell may have gaps between its marks, so its centre is a mean and needn't be a level. Weight in a distant band can pull a mark far out, and the centre too.", "Densities of states are of both spins, and are converged to about 5%, except beside narrow peaks and in dips. Those at the Fermi level are averaged over about 0.1 eV, so beside a steep edge they take in its tail.", "The rest of the states lies in shells that aren't named, such as most elements' outer s, or in no orbital, as between the atoms. Most metals' empty p shells aren't projected on, so their neighbours' counts and shares take in part of that weight.", "The d shell of La is wide enough to take in part of the neighbours' states, so its weight in the filled states and at the Fermi level can be too high.", "The f shell of La is empty in the free atom, so its count is mixed in from other states, and its weight in the filled states and at the Fermi level depends much on the projection.", "These states are calculated without spin–orbit coupling, which would split Pt 5d."], "caution": "The crystal's structure or ground state is in some doubt; see the notes after the results.", "structure": {"cell": {"a": 20.672, "b": 3.998, "c": 6.804, "beta": 101.76}, "sites": [["La", "4i", -0.0015, 0, 0.2505], ["La", "4i", 0.1834, 0, 0.1191], ["La", "4i", 0.3577, 0, 0.4268], ["Ni", "4i", 0.2347, 0, 0.6073], ["Pt", "4i", 0.4213, 0, 0.947]], "relaxed_in": "r²SCAN", "starting_structure": "a calculated one from the Alexandria database"}, "values": {"filled_shells": {"La 5d": {"electrons_per_atom": 2.2, "centre_eV": -1.82, "lower_mark_eV": -4.0, "upper_mark_eV": -0.2}, "La 4f": {"electrons_per_atom": 0.2, "centre_eV": -1.76, "lower_mark_eV": -3.8, "upper_mark_eV": -0.2}, "Ni 3d": {"electrons_per_atom": 8.8, "centre_eV": -1.92, "lower_mark_eV": -2.6, "upper_mark_eV": -1.2}, "Pt 5d": {"electrons_per_atom": 8.9, "centre_eV": -3.57, "lower_mark_eV": -4.2, "upper_mark_eV": -2.8}}, "states_at_the_fermi_level_per_eV_per_atom": 0.91, "mean_states_per_eV_per_atom_in_ranges_from_the_fermi_level": {"−1.5 to 0 eV": 0.91, "−0.3 to 0 eV": 0.91, "0 to 0.3 eV": 0.95, "0 to 1.5 eV": 1.23}, "shares_at_the_fermi_level_percent": {"La 5d": 64, "Ni 3d": 8, "La 4f": 7, "Pt 5d": 3, "the rest": 18}, "states_at_the_fermi_level_per_eV_per_atom_of_its_element": {"La 5d": 0.97, "La 4f": 0.1, "Ni 3d": 0.35, "Pt 5d": 0.15}}, "ground_state": {"method": "r²SCAN", "program": "our DFT code", "energy_above_hull_meV_per_atom": 57, "magnetic_order": "ferromagnetic"}, "notes_on_the_results": {"notes": ["Within 1.5 eV of the Fermi level the density of states, per eV and atom and averaged over about 0.1 eV, is highest (1.81) at the lower end of that range. Within 1.5 eV of the Fermi level it is lowest (0.64) at −1.10 eV.", "The remaining notes are on the crystal's structure and ground state.", "Another structure of this formula, one from Alexandria in space group P2_1/m, lies 22 meV per atom below the crystal.", "DFT often gives a metal weak moments that the real one lacks, so this one's may not be real."]}, "run_times": {"this_property": ["Our DFT code, r²SCAN single point with density of states (10 atoms, 486 k-points, 2,890-point k-mesh for the density of states, spin-polarised): 5.9 min on 16 vCPUs (Intel Xeon)."]}}